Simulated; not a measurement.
{"formula": "SrAg3In6", "space_group": "P2_1/m", "property": "orbital make-up of the electronic states", "method": {"name": "r²SCAN, with Löwdin's projections of the states", "program": "our DFT code", "known_error": "In our tests on 61 crystals, our DFT code and VASP agreed within 0.05 eV on a centre and 1 point on a share nine times in ten, but another choice of orbitals often changes a share by 10 to 60% of itself, and typically moves a centre by 0.1 eV, or by 0.3 for an early metal's d and 0.7 for a metal's p."}, "notes": ["Our DFT code projects the states on free atoms' orbitals, made orthogonal by Löwdin's method, and our own script averages over energy, so counts and shares are approximate.", "A shell's centre is the mean energy of the middle 80% of its filled states, over all its element's atoms, and its marks are the means around their 10% and 90% points. Its count includes its share of the bonds, so a formally empty shell has one too.", "Energies are from the Fermi level, and states are counted down to −12 eV, or −17 for In 5s and In 5p. A shell may have gaps between its marks, so its centre is a mean and needn't be a level. Weight in a distant band can pull a mark far out, and the centre too.", "Densities of states are of both spins, and are converged to about 5%, except beside narrow peaks and in dips. Those at the Fermi level are averaged over about 0.1 eV, so beside a steep edge they take in its tail.", "The rest of the states lies in shells that aren't named, such as most elements' outer s, or in no orbital, as between the atoms. Most metals' empty p shells aren't projected on, so their neighbours' counts and shares take in part of that weight.", "The empty d shell of Sr is projected on for the shares, and not for the counts.", "The d shell of Sr is wide enough to take in part of the neighbours' states, so its weight at the Fermi level can be too high.", "These states are calculated without spin–orbit coupling, which would split In 5p."], "values": {"filled_shells": {"Ag 4d": {"electrons_per_atom": 9.8, "centre_eV": -5.16, "lower_mark_eV": -5.8, "upper_mark_eV": -4.3}, "In 5s": {"electrons_per_atom": 1.3, "centre_eV": -5.36, "lower_mark_eV": -8.3, "upper_mark_eV": -1.4}, "In 5p": {"electrons_per_atom": 2.2, "centre_eV": -3.02, "lower_mark_eV": -7.0, "upper_mark_eV": -0.5}}, "states_at_the_fermi_level_per_eV_per_atom": 0.32, "mean_states_per_eV_per_atom_in_ranges_from_the_fermi_level": {"−1.5 to 0 eV": 0.4, "−0.3 to 0 eV": 0.32, "0 to 0.3 eV": 0.29, "0 to 1.5 eV": 0.34}, "shares_at_the_fermi_level_percent": {"In 5p": 60, "In 5s": 17, "Sr 4d": 11, "Ag 4d": 4, "the rest": 9}, "states_at_the_fermi_level_per_eV_per_atom_of_its_element": {"Sr 4d": 0.35, "Ag 4d": 0.046, "In 5s": 0.09, "In 5p": 0.32}}, "structure": {"cell": {"a": 9.662, "b": 4.997, "c": 10.107, "beta": 100.33}, "sites": [["Sr", "2e", 0.0757, 0.25, 0.2662], ["Ag", "2e", 0.1638, 0.25, 0.9193], ["Ag", "2e", 0.4027, 0.25, 0.1706], ["Ag", "2e", 0.8304, 0.25, 0.4941], ["In", "2e", 0.1263, 0.25, 0.6277], ["In", "2e", 0.3864, 0.25, 0.4882], ["In", "2e", 0.4585, 0.25, 0.8961], ["In", "2e", 0.6555, 0.25, 0.6951], ["In", "2e", 0.715, 0.25, 0.2076], ["In", "2e", 0.8645, 0.25, 0.9534]], "relaxed_in": "r²SCAN", "starting_structure": "a calculated one from the Alexandria database"}, "ground_state": {"method": "r²SCAN", "program": "our DFT code", "energy_above_hull_meV_per_atom": 46, "magnetic_order": "none"}, "notes_on_the_results": {"notes": ["Within 1.5 eV of the Fermi level the density of states, per eV and atom and averaged over about 0.1 eV, is highest (0.46) at −1.05 eV. Within 1.5 eV of the Fermi level it is lowest (0.28) at +0.20 eV."]}, "run_times": {"this_property": ["Our DFT code, r²SCAN single point with density of states, 2 runs (20 atoms, 112 k-points, 637-point k-mesh for the density of states): 2.4 to 2.6 min each on 16 vCPUs (Intel Xeon).", "Of these, the runs added for the analysis of the shells (methods run: r²SCAN) used 38 vCPU-minutes.", "Of these, the runs added for the analysis of the Fermi level (methods run: r²SCAN) used 42 vCPU-minutes.", "A calculation may also rest on runs that weren't added for it."]}}